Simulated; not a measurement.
{"series": "Binding of L, with a charge of −2, to give Cu(I) with 1 × L, at a net charge of −1", "what_changes": "the ligand L", "about": "These values are gathered from the members' own records, and the series may have further members that aren't given here. A pair of members is compared in the methods that have both. The methods disagree on it if two put it in opposite orders, each by more than any stated margin, and it's otherwise too close to tell if one is within that margin. Signs are counted likewise. A percentage is null where the mean size is within the margin. Agreement between methods doesn't show that they're right.", "quantities": [{"quantity": "log₁₀ K of binding, with 12 outer waters", "methods_and_checks": ["Single points in def2-TZVPD and SMD water, with any CCSD(T) in a local approximation (DLPNO) and near its basis limit, on B3LYP-D4's structures and vibrations of the lowest forms that a learned potential proposed, at 25 °C. Any CCSD(T) has ωB97M-V's outer waters. All methods share their arrangements, which scatter by about 6 kJ/mol a solute, so small differences between members may be chance. Against 553 binding constants that were measured, or follow from measured constants, ωB97M-V's values with 12 outer waters were 2.5 powers of ten off on average (50% of their mean size), with a mean error of +1.8. The other methods' average misses were: PBE0-D3(BJ) 3.3, r²SCAN-D4 2.9, CCSD(T) 2.5 (on 131). Between like-charged cases that differ only in the ion or the ligand, the 2741 changes were off by 67% of their measured mean size, and 92% of the 1754 of a power of ten or more had the right sign. Within one oxidation state, the 2708 changes were off by 67% of their measured mean size, and 92% of the 1736 of a power of ten or more had the right sign. The check of ωB97M-V, whose marks were 2 powers of ten, 50% and 85%, was missed."], "members": [{"member": "L-aspartate, as C₄H₅NO₄²⁻", "note": "[Cu(H₂O)₄]⁺ + C₄H₅NO₄²⁻ ⇌ [Cu(C₄H₅NO₄)(H₂O)]⁻ + 3 H₂O.", "ωB97M-V": 9.0, "PBE0-D3(BJ)": 10.9, "r²SCAN-D4": 11.9, "CCSD(T)": 12.1}, {"member": "L-cysteinate, as C₃H₅NO₂S²⁻", "note": "[Cu(H₂O)₄]⁺ + C₃H₅NO₂S²⁻ ⇌ [Cu(C₃H₅NO₂S)(H₂O)]⁻ + 3 H₂O.", "ωB97M-V": 12.7, "PBE0-D3(BJ)": 13.9, "r²SCAN-D4": 15.2, "CCSD(T)": 15.9}, {"member": "L-glutamate, as C₅H₇NO₄²⁻", "note": "[Cu(H₂O)₄]⁺ + C₅H₇NO₄²⁻ ⇌ [Cu(C₅H₇NO₄)(H₂O)]⁻ + 3 H₂O.", "ωB97M-V": 7.4, "PBE0-D3(BJ)": 9.4, "r²SCAN-D4": 9.8, "CCSD(T)": 9.8}, {"member": "carbonate, as CO₃²⁻", "note": "[Cu(H₂O)₄]⁺ + CO₃²⁻ ⇌ [Cu(CO₃)(H₂O)]⁻ + 3 H₂O.", "ωB97M-V": 5.2, "PBE0-D3(BJ)": 6.5, "r²SCAN-D4": 7.1}, {"member": "dipicolinate, as C₇H₃NO₄²⁻", "note": "[Cu(H₂O)₄]⁺ + C₇H₃NO₄²⁻ ⇌ [Cu(C₇H₃NO₄)(H₂O)₂]⁻ + 2 H₂O. Its record lists a doubt.", "ωB97M-V": 7.8, "PBE0-D3(BJ)": 9.9, "r²SCAN-D4": 11.8}, {"member": "iminodiacetate, as C₄H₅NO₄²⁻", "note": "[Cu(H₂O)₄]⁺ + C₄H₅NO₄²⁻ ⇌ [Cu(C₄H₅NO₄)(H₂O)]⁻ + 3 H₂O. Its record lists a doubt.", "ωB97M-V": 6.2, "PBE0-D3(BJ)": 7.2, "r²SCAN-D4": 8.2, "CCSD(T)": 9.2}, {"member": "malonate, as C₃H₂O₄²⁻", "note": "[Cu(H₂O)₄]⁺ + C₃H₂O₄²⁻ ⇌ [Cu(C₃H₂O₄)(H₂O)₂]⁻ + 2 H₂O.", "ωB97M-V": 3.4, "PBE0-D3(BJ)": 4.2, "r²SCAN-D4": 4.8, "CCSD(T)": 6.0}, {"member": "oxalate, as C₂O₄²⁻", "note": "[Cu(H₂O)₄]⁺ + C₂O₄²⁻ ⇌ [Cu(C₂O₄)(H₂O)]⁻ + 3 H₂O.", "ωB97M-V": 2.7, "PBE0-D3(BJ)": 3.9, "r²SCAN-D4": 3.8, "CCSD(T)": 5.7}, {"member": "sulfate, as SO₄²⁻", "note": "[Cu(H₂O)₄]⁺ + SO₄²⁻ ⇌ [Cu(SO₄)(H₂O)₂]⁻ + 2 H₂O.", "ωB97M-V": 2.3, "PBE0-D3(BJ)": 4.1, "r²SCAN-D4": 3.7}, {"member": "sulfite, as SO₃²⁻", "note": "[Cu(H₂O)₄]⁺ + SO₃²⁻ ⇌ [Cu(SO₃)(H₂O)₂]⁻ + 2 H₂O.", "ωB97M-V": 5.4, "PBE0-D3(BJ)": 8.4, "r²SCAN-D4": 8.8}, {"member": "thioglycolate, as C₂H₂O₂S²⁻", "note": "[Cu(H₂O)₄]⁺ + C₂H₂O₂S²⁻ ⇌ [Cu(C₂H₂O₂S)(H₂O)₂]⁻ + 2 H₂O.", "ωB97M-V": 11.5, "PBE0-D3(BJ)": 12.8, "r²SCAN-D4": 14.0, "CCSD(T)": 14.5}, {"member": "thiosulfate, as S₂O₃²⁻", "note": "[Cu(H₂O)₄]⁺ + S₂O₃²⁻ ⇌ [Cu(S₂O₃)(H₂O)₃]⁻ + H₂O.", "ωB97M-V": 10.4, "PBE0-D3(BJ)": 12.8, "r²SCAN-D4": 13.7, "CCSD(T)": 12.0}], "agreement": {"margin": 0.5, "all methods": {"on_each_member's_sign": {"agree": 12, "disagree": 0}, "on_each_pair's_order": {"agree": 57, "disagree": 1, "too_close_to_tell": 8}}, "PBE0-D3(BJ) against ωB97M-V": {"on_each_member's_sign": {"agree": 12, "disagree": 0}, "on_each_pair's_order": {"agree": 59, "disagree": 1, "too_close_to_tell": 6}, "mean_difference": 1.67, "mean_absolute_difference_as_percent_of_the_mean_size": 23.8, "mean_absolute_difference_in_changes_between_members_as_percent_of_their_mean_size": 18.3}, "r²SCAN-D4 against ωB97M-V": {"on_each_member's_sign": {"agree": 12, "disagree": 0}, "on_each_pair's_order": {"agree": 60, "disagree": 1, "too_close_to_tell": 5}, "mean_difference": 2.4, "mean_absolute_difference_as_percent_of_the_mean_size": 34.3, "mean_absolute_difference_in_changes_between_members_as_percent_of_their_mean_size": 25.9}, "CCSD(T) against ωB97M-V": {"on_each_member's_sign": {"agree": 8, "disagree": 0}, "on_each_pair's_order": {"agree": 26, "disagree": 0, "too_close_to_tell": 2}, "mean_difference": 2.74, "mean_absolute_difference_as_percent_of_the_mean_size": 34.6, "mean_absolute_difference_in_changes_between_members_as_percent_of_their_mean_size": 12.8}}}, {"quantity": "log₁₀ K of binding, with no outer waters", "methods_and_checks": ["Single points in def2-TZVPD and SMD water, with any CCSD(T) in a local approximation (DLPNO) and near its basis limit, on B3LYP-D4's structures and vibrations of the lowest forms that a learned potential proposed, at 25 °C. Each species' form was chosen by ωB97M-V, allowing for outer waters, and so needn't be its lowest without them, or in another method. Against 553 binding constants that were measured, or follow from measured constants, ωB97M-V's values with no outer waters were 9.3 powers of ten off on average (185% of their mean size), with a mean error of +9.3. The other methods' average misses were: PBE0-D3(BJ) 10.0, r²SCAN-D4 10.1, LC-ωPBE-D3(BJ) 10.4, CCSD(T) 9.1 (on 188). Between like-charged cases that differ only in the ion or the ligand, the 2741 changes were off by 121% of their measured mean size, and 93% of the 1754 of a power of ten or more had the right sign. Within one oxidation state, the 2708 changes were off by 120% of their measured mean size, and 93% of the 1736 of a power of ten or more had the right sign. The check of ωB97M-V, whose marks were 2 powers of ten, 50% and 85%, was missed."], "members": [{"member": "L-aspartate, as C₄H₅NO₄²⁻", "note": "[Cu(H₂O)₄]⁺ + C₄H₅NO₄²⁻ ⇌ [Cu(C₄H₅NO₄)(H₂O)]⁻ + 3 H₂O.", "ωB97M-V": 12.8, "PBE0-D3(BJ)": 13.6, "r²SCAN-D4": 14.8, "LC-ωPBE-D3(BJ)": 15.0, "CCSD(T)": 16.0}, {"member": "L-cysteinate, as C₃H₅NO₂S²⁻", "note": "[Cu(H₂O)₄]⁺ + C₃H₅NO₂S²⁻ ⇌ [Cu(C₃H₅NO₂S)(H₂O)]⁻ + 3 H₂O.", "ωB97M-V": 23.4, "PBE0-D3(BJ)": 25.3, "r²SCAN-D4": 26.5, "LC-ωPBE-D3(BJ)": 27.0, "CCSD(T)": 26.5}, {"member": "L-glutamate, as C₅H₇NO₄²⁻", "note": "[Cu(H₂O)₄]⁺ + C₅H₇NO₄²⁻ ⇌ [Cu(C₅H₇NO₄)(H₂O)]⁻ + 3 H₂O.", "ωB97M-V": 13.2, "PBE0-D3(BJ)": 14.8, "r²SCAN-D4": 15.9, "LC-ωPBE-D3(BJ)": 15.7, "CCSD(T)": 15.7}, {"member": "carbonate, as CO₃²⁻", "note": "[Cu(H₂O)₄]⁺ + CO₃²⁻ ⇌ [Cu(CO₃)(H₂O)₂]⁻ + 2 H₂O.", "ωB97M-V": 12.4, "PBE0-D3(BJ)": 13.5, "r²SCAN-D4": 15.4, "LC-ωPBE-D3(BJ)": 13.2, "CCSD(T)": 15.9}, {"member": "dipicolinate, as C₇H₃NO₄²⁻", "note": "[Cu(H₂O)₄]⁺ + C₇H₃NO₄²⁻ ⇌ [Cu(C₇H₃NO₄)(H₂O)]⁻ + 3 H₂O. Its record lists a doubt.", "ωB97M-V": 13.1, "PBE0-D3(BJ)": 14.6, "r²SCAN-D4": 16.1, "LC-ωPBE-D3(BJ)": 15.2, "CCSD(T)": 15.8}, {"member": "iminodiacetate, as C₄H₅NO₄²⁻", "note": "[Cu(H₂O)₄]⁺ + C₄H₅NO₄²⁻ ⇌ [Cu(C₄H₅NO₄)(H₂O)]⁻ + 3 H₂O. Its record lists a doubt.", "ωB97M-V": 11.0, "PBE0-D3(BJ)": 12.5, "r²SCAN-D4": 13.5, "LC-ωPBE-D3(BJ)": 13.2, "CCSD(T)": 13.9}, {"member": "malonate, as C₃H₂O₄²⁻", "note": "[Cu(H₂O)₄]⁺ + C₃H₂O₄²⁻ ⇌ [Cu(C₃H₂O₄)(H₂O)₂]⁻ + 2 H₂O.", "ωB97M-V": 7.2, "PBE0-D3(BJ)": 7.7, "r²SCAN-D4": 9.4, "LC-ωPBE-D3(BJ)": 7.8, "CCSD(T)": 9.7}, {"member": "oxalate, as C₂O₄²⁻", "note": "[Cu(H₂O)₄]⁺ + C₂O₄²⁻ ⇌ [Cu(C₂O₄)(H₂O)]⁻ + 3 H₂O.", "ωB97M-V": 10.6, "PBE0-D3(BJ)": 10.5, "r²SCAN-D4": 11.5, "LC-ωPBE-D3(BJ)": 11.7, "CCSD(T)": 13.5}, {"member": "sulfate, as SO₄²⁻", "note": "[Cu(H₂O)₄]⁺ + SO₄²⁻ ⇌ [Cu(SO₄)(H₂O)₃]⁻ + H₂O.", "ωB97M-V": 6.6, "PBE0-D3(BJ)": 7.5, "r²SCAN-D4": 9.1, "LC-ωPBE-D3(BJ)": 6.8, "CCSD(T)": 7.5}, {"member": "sulfite, as SO₃²⁻", "note": "[Cu(H₂O)₄]⁺ + SO₃²⁻ ⇌ [Cu(SO₃)(H₂O)]⁻ + 3 H₂O.", "ωB97M-V": 13.7, "PBE0-D3(BJ)": 16.8, "r²SCAN-D4": 17.9, "LC-ωPBE-D3(BJ)": 17.0, "CCSD(T)": 19.9}, {"member": "thioglycolate, as C₂H₂O₂S²⁻", "note": "[Cu(H₂O)₄]⁺ + C₂H₂O₂S²⁻ ⇌ [Cu(C₂H₂O₂S)(H₂O)₂]⁻ + 2 H₂O.", "ωB97M-V": 21.2, "PBE0-D3(BJ)": 23.7, "r²SCAN-D4": 25.5, "LC-ωPBE-D3(BJ)": 23.8, "CCSD(T)": 24.3}, {"member": "thiosulfate, as S₂O₃²⁻", "note": "[Cu(H₂O)₄]⁺ + S₂O₃²⁻ ⇌ [Cu(S₂O₃)(H₂O)₃]⁻ + H₂O.", "ωB97M-V": 14.1, "PBE0-D3(BJ)": 16.4, "r²SCAN-D4": 18.8, "LC-ωPBE-D3(BJ)": 16.0, "CCSD(T)": 15.7}], "agreement": {"margin": 0.5, "all methods": {"on_each_member's_sign": {"agree": 12, "disagree": 0}, "on_each_pair's_order": {"agree": 51, "disagree": 2, "too_close_to_tell": 13}}, "PBE0-D3(BJ) against ωB97M-V": {"on_each_member's_sign": {"agree": 12, "disagree": 0}, "on_each_pair's_order": {"agree": 58, "disagree": 0, "too_close_to_tell": 8}, "mean_difference": 1.47, "mean_absolute_difference_as_percent_of_the_mean_size": 11.2, "mean_absolute_difference_in_changes_between_members_as_percent_of_their_mean_size": 20.0}, "r²SCAN-D4 against ωB97M-V": {"on_each_member's_sign": {"agree": 12, "disagree": 0}, "on_each_pair's_order": {"agree": 57, "disagree": 0, "too_close_to_tell": 9}, "mean_difference": 2.93, "mean_absolute_difference_as_percent_of_the_mean_size": 22.0, "mean_absolute_difference_in_changes_between_members_as_percent_of_their_mean_size": 23.1}, "LC-ωPBE-D3(BJ) against ωB97M-V": {"on_each_member's_sign": {"agree": 12, "disagree": 0}, "on_each_pair's_order": {"agree": 57, "disagree": 0, "too_close_to_tell": 9}, "mean_difference": 1.93, "mean_absolute_difference_as_percent_of_the_mean_size": 14.5, "mean_absolute_difference_in_changes_between_members_as_percent_of_their_mean_size": 23.4}, "CCSD(T) against ωB97M-V": {"on_each_member's_sign": {"agree": 12, "disagree": 0}, "on_each_pair's_order": {"agree": 53, "disagree": 0, "too_close_to_tell": 13}, "mean_difference": 2.93, "mean_absolute_difference_as_percent_of_the_mean_size": 22.0, "mean_absolute_difference_in_changes_between_members_as_percent_of_their_mean_size": 24.0}}}, {"quantity": "the product's shortest bond from the centre to that ligand, in Å", "methods_and_checks": ["B3LYP-D4 in C-PCM water, with no outer waters. Each species' form was chosen by ωB97M-V, allowing for outer waters, and so needn't be its lowest without them, or in another method."], "members": [{"member": "L-aspartate, as C₄H₅NO₄²⁻", "note": "In [Cu(C₄H₅NO₄)(H₂O)]⁻.", "B3LYP-D4": 1.96}, {"member": "L-cysteinate, as C₃H₅NO₂S²⁻", "note": "In [Cu(C₃H₅NO₂S)(H₂O)]⁻.", "B3LYP-D4": 2.189}, {"member": "L-glutamate, as C₅H₇NO₄²⁻", "note": "In [Cu(C₅H₇NO₄)(H₂O)]⁻.", "B3LYP-D4": 1.972}, {"member": "carbonate, as CO₃²⁻", "note": "In [Cu(CO₃)(H₂O)₂]⁻.", "B3LYP-D4": 1.885}, {"member": "dipicolinate, as C₇H₃NO₄²⁻", "note": "In [Cu(C₇H₃NO₄)(H₂O)]⁻.", "B3LYP-D4": 1.961}, {"member": "iminodiacetate, as C₄H₅NO₄²⁻", "note": "In [Cu(C₄H₅NO₄)(H₂O)]⁻.", "B3LYP-D4": 1.949}, {"member": "malonate, as C₃H₂O₄²⁻", "note": "In [Cu(C₃H₂O₄)(H₂O)₂]⁻.", "B3LYP-D4": 1.919}, {"member": "oxalate, as C₂O₄²⁻", "note": "In [Cu(C₂O₄)(H₂O)]⁻.", "B3LYP-D4": 1.97}, {"member": "sulfate, as SO₄²⁻", "note": "In [Cu(SO₄)(H₂O)₃]⁻.", "B3LYP-D4": 1.998}, {"member": "sulfite, as SO₃²⁻", "note": "In [Cu(SO₃)(H₂O)]⁻.", "B3LYP-D4": 2.179}, {"member": "thioglycolate, as C₂H₂O₂S²⁻", "note": "In [Cu(C₂H₂O₂S)(H₂O)₂]⁻.", "B3LYP-D4": 2.179}, {"member": "thiosulfate, as S₂O₃²⁻", "note": "In [Cu(S₂O₃)(H₂O)₃]⁻.", "B3LYP-D4": 2.216}]}]}